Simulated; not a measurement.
{"formula": "Li2MoO4", "space_group": "R-3", "property": "the electronic and static permittivities, Born charges and optical vibrations at Γ", "method": {"name": "the dielectric response, starting from the crystal as relaxed in r²SCAN", "program": "our DFT code", "run_in": "r²SCAN", "as_run": ["Our DFT code calculated the response to a field and the vibrations at Γ by perturbation theory in r²SCAN, for the relaxed crystal."], "by_quantity": ["birefringence: r²SCAN, of the electrons alone, at long wavelengths; in size", "refractive index: r²SCAN, of the electrons alone, at long wavelengths"], "in_general": "Perturbation theory gives the electronic permittivity and, except in most magnets, the Born charges. Where it can't take the ground state's functional, another stands in. Harmonic vibrations give the ions' part. Against measurements, r²SCAN's electronic permittivity was typically 5% off (HSE06's 2%), at worst 31% high or 66% low, and the top frequency 3%. Across 120 crystals, r²SCAN's static permittivity was typically 4% off below 20, and 21% above. Our DFT code gives the electrons' response and force constants. A repeat uses VASP. Our own scripts take slopes where runs give only forces or Berry phases, impose symmetry and sum rules, find the modes, and apply Gonze and Lee's formulas."}, "notes": ["Our DFT code calculated the response to a field and the vibrations at Γ by perturbation theory in r²SCAN, for the relaxed crystal."], "values": {"electronic_permittivity": 2.79, "static_permittivity": 5.3, "refractive_index": 1.669, "birefringence": 0.003, "lowest_optical_vibration_at_Γ_in_cm⁻¹": 56, "highest_vibration_at_Γ_without_the_longitudinal_shift_in_cm⁻¹": 928, "highest_vibration_at_Γ_with_the_longitudinal_shift_in_cm⁻¹": 939}, "structure": {"cell": {"a": 14.309, "c": 9.535}, "sites": [["Li", "18f", 0.0191, 0.2116, 0.4138], ["Li", "18f", 0.0231, 0.2139, 0.0849], ["Mo", "18f", 0.0194, 0.215, 0.7493], ["O", "18f", 0.0014, 0.3282, 0.7482], ["O", "18f", 0.0876, 0.2138, 0.5952], ["O", "18f", 0.0896, 0.2152, 0.9028], ["O", "18f", 0.0985, 0.2086, 0.2498]], "relaxed_in": "r²SCAN", "starting_structure": "a measured one from the Crystallography Open Database"}, "notes_on_the_results": {"notes": ["Electronic permittivity ε∞, with the ions held: 2.78 in the plane of a and b and 2.79 along c, with a mean of 2.79. Well below the gap and above the vibrations, the mean gives a refractive index of 1.669, and the birefringence is 0.003, with the higher index for a field along c.", "Born charges in e, as means over directions, with their range over an element's sites: Li +1.16 to +1.17, Mo +3.67, O −1.52 to −1.47.", "Static permittivity, with the ions free and the cell held: 5.19 in the plane of a and b and 5.43 along c, with a mean of 5.27. Of the 2.48 that the ions add to the mean, 0.49 comes from the vibration at 439 cm⁻¹ (kinetic energy 61% Li and 38% O) and 0.38 from that at 833 cm⁻¹ (80% O and 20% Mo). The lowest vibration that adds 0.1 or more is at 308 cm⁻¹ (66% O, 24% Li and 10% Mo), and adds 0.14. The polar vibrations' mean frequency, weighted by what each adds and taken over inverse squares, is 403 cm⁻¹. That leaves out those under 149 cm⁻¹, which together add only 0.10.", "Optical vibrations at Γ, without the longitudinal shift, run from 56 to 928 cm⁻¹, and number 123. The lowest one's kinetic energy is 50% Mo and 46% O, and the highest one's 97% O. With the field that a long polar wave brings, the highest frequency in any direction is 939 cm⁻¹, and that vibration's kinetic energy is 81% O and 16% Mo."]}, "run_times": {"this_calculation": ["Our DFT code, r²SCAN DFPT Γ-point phonons, permittivity and Born charges with their ground state (42 atoms, 3×3×3 k-mesh, further k-points of its own for the field's response): 2.7 min on 16 vCPUs (Intel Xeon)."]}}